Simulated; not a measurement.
{"formula": "FeGa2SnO6", "space_group": "P1", "property": "band gap", "method": {"name": "HSE06, without phonons or spin–orbit coupling, but for the values that name the coupling", "program": "dft", "known_error": "In our tests on 44 magnetic insulators of 3d metals, HSE06 missed the measured gap, mostly an edge of absorption, by 0.7 eV on average, and was usually too wide."}, "notes": ["Those differ slightly, which adds to the error of any difference between the runs, and can by itself fail a check.", "The least direct gap is taken within one spin.", "HSE06's band edges were sought on its k-mesh, at points where the ground state's bands lie at or near their edges, and where its own levels pointed to a narrower gap. So a place that symmetry doesn't fix is usually taken from those bands, and is only rough.", "That is with the moments along c, and is only an estimate, since a magnet's band edges may be other states in the two methods.", "Coordinates of k are in the reciprocal axes of the conventional cell.", "The remaining notes are on the crystal's structure and ground state.", "r²SCAN+U can choose the wrong magnetic order, or give one to a crystal that really has none."], "caution": "The crystal's structure or ground state is in some doubt; see the notes after the results.", "structure": {"cell": {"a": 5.134, "b": 5.171, "c": 5.454, "alpha": 117.47, "beta": 90.78, "gamma": 119.6}, "sites": [["Fe", "1a", 0, 0, 0], ["Ga", "1a", 0.2194, 0.4337, 0.6461], ["Ga", "1a", 0.7201, 0.4366, 0.1453], ["Sn", "1a", 0.5096, 0.0122, 0.5159], ["O", "1a", 0.1001, 0.5277, 0.3406], ["O", "1a", 0.3372, 0.2508, 0.8301], ["O", "1a", 0.4271, 0.24, 0.3302], ["O", "1a", 0.5888, 0.9072, 0.8305], ["O", "1a", 0.8188, 0.9097, 0.3389], ["O", "1a", 0.9246, 0.4998, 0.8301]], "relaxed_in": "r²SCAN+U (U = 2.5 eV on Fe)", "starting_structure": "a calculated one from the Alexandria database"}, "values": {"band_gap_eV": 1.15, "gap_type": "between opposite spins", "valence_top_at": "near k = (0.03, −0.19, 0.56)", "conduction_bottom_at": "Γ", "least_direct_gap_eV": 1.27, "least_direct_gap_at": "Γ", "band_gap_with_spin_orbit_eV": 1.15, "sizes_of_the_largest_moments_within_atomic_spheres_μB": {"Fe": 3.42}}, "ground_state": {"method": "r²SCAN+U", "program": "dft", "energy_above_hull_meV_per_atom": 63, "band_gap_eV": 0.67, "band_gap_with_spin_orbit_eV": 0.67, "magnetic_order": "ferromagnetic", "kind_of_order_is_decided_in_this_method": false}, "notes_on_the_results": {"notes": ["The valence top is in the minority spin, and the conduction bottom in the other.", "Spin–orbit coupling doesn't change the gap in r²SCAN+U on this structure, and so is taken not to change HSE06's.", "The remaining notes are on the crystal's structure and ground state.", "The magnetic order is undecided, since the lowest states are too close to rank with confidence.", "The gap depends on the order: in r²SCAN+U and on the same k-points, another state, with opposed spins and no net moment, has a gap that is 0.07 eV wider."]}, "run_times": {"this_property": ["HSE06 single point with band energies (10 atoms, 4×4×4 k-mesh, bands at 1 k-point, spin-polarised): 45 s on 16 vCPUs (AMD EPYC).", "PBEsol+U single point, 2 runs (10 atoms, 3×3×3 k-mesh, spin-polarised): 8 to 11 s each on 4 vCPUs (AMD EPYC).", "PBEsol+U search for the lowest filling of the orbitals (10 atoms, 3×3×3 k-mesh, spin-polarised, light settings): 22 s on 4 vCPUs (AMD EPYC).", "HSE06 single point with band energies (10 atoms, 4×4×4 k-mesh, bands at 1 k-point, spin-polarised): 4.2 min on 16 vCPUs (AMD EPYC).", "Together these used 81 vCPU-minutes."]}}